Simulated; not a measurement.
{"series": "Adatoms on Cu(100) with a quarter monolayer of C", "what_changes": "the adatom", "about": "These values are gathered from the members' own records, and the series may have further members that aren't given here. A pair of members is compared in the methods that have both. The methods disagree on it if two put it in opposite orders, each by more than any stated margin, and it's otherwise too close to tell if one is within that margin. Signs are counted likewise. A percentage is null where the mean size is within the margin. Agreement between methods doesn't show that they're right.", "quantities": [{"quantity": "barrier for hopping, in the easiest direction, in eV", "methods_and_checks": ["Plane-wave PAW in the DFT code. Sites and paths were searched on a learned potential that was corrected to each member's first method, and were converged in every semilocal one, while any hybrid's values are single points. A barrier for hopping is the highest saddle on the lowest route that was found from the adatom's lowest site to a copy of it, less that site's energy. On flat faces, mostly of metals, r²SCAN+rVV10's barriers have a median error of 26% against 87 measurements, which misses our mark of 20%. No strained, capped, alloyed or partly covered metal was among them."], "members": [{"member": "Co", "r²SCAN+rVV10": 0.243, "PBEsol": 0.553, "RPBE": 0.508}, {"member": "Ru", "note": "Its own record lists a doubt, and the adatom is only metastable on the surface. A rearranged structure has an adsorption energy of -5.09 eV in r²SCAN+rVV10.", "r²SCAN+rVV10": 0.424, "PBEsol": 0.432, "RPBE": 0.366}, {"member": "W", "note": "Its own record lists a doubt, and the adatom is only metastable on the surface. A rearranged structure has an adsorption energy of -5.95 eV in r²SCAN+rVV10.", "r²SCAN+rVV10": 0.533, "PBEsol": 0.586, "RPBE": 0.655}], "agreement": {"margin": 0.02, "all methods": {"on_each_member's_sign": {"agree": 3, "disagree": 0}, "on_each_pair's_order": {"agree": 2, "disagree": 1}}, "PBEsol against r²SCAN+rVV10": {"on_each_member's_sign": {"agree": 3, "disagree": 0}, "on_each_pair's_order": {"agree": 2, "disagree": 1}, "mean_difference": 0.124, "mean_absolute_difference_as_percent_of_the_mean_size": 30.9, "mean_absolute_difference_in_changes_between_members_as_percent_of_their_mean_size": 104.1}, "RPBE against r²SCAN+rVV10": {"on_each_member's_sign": {"agree": 3, "disagree": 0}, "on_each_pair's_order": {"agree": 2, "disagree": 1}, "mean_difference": 0.11, "mean_absolute_difference_as_percent_of_the_mean_size": 37.1, "mean_absolute_difference_in_changes_between_members_as_percent_of_their_mean_size": 111.4}}}, {"quantity": "adsorption energy, in eV", "methods_and_checks": ["Plane-wave PAW in the DFT code. Sites and paths were searched on a learned potential that was corrected to each member's first method, and were converged in every semilocal one, while any hybrid's values are single points. An adsorption energy is from the clean slab and the free atom, and is negative where the atom binds. Against 26 measured adsorption energies of metal atoms, nearly all on metals, r²SCAN+rVV10's median error is 26% (0.53 eV; always guessing the measured median gives 15%), and it binds too strongly in 21. That misses our mark of 10%."], "members": [{"member": "Co", "r²SCAN+rVV10": -3.358, "PBEsol": -4.067, "RPBE": -2.787}, {"member": "Mo", "note": "Its own record lists a doubt, and the adatom is only metastable on the surface. A rearranged structure has an adsorption energy of -4.41 eV in r²SCAN+rVV10.", "r²SCAN+rVV10": -3.575, "PBEsol": -4.403, "RPBE": -3.244}, {"member": "Ru", "note": "Its own record lists a doubt, and the adatom is only metastable on the surface. A rearranged structure has an adsorption energy of -5.09 eV in r²SCAN+rVV10.", "r²SCAN+rVV10": -4.532, "PBEsol": -5.504, "RPBE": -4.083}, {"member": "W", "note": "Its own record lists a doubt, and the adatom is only metastable on the surface. A rearranged structure has an adsorption energy of -5.95 eV in r²SCAN+rVV10.", "r²SCAN+rVV10": -4.903, "PBEsol": -5.617, "RPBE": -4.605}], "agreement": {"margin": 0.02, "all methods": {"on_each_member's_sign": {"agree": 4, "disagree": 0}, "on_each_pair's_order": {"agree": 6, "disagree": 0}}, "PBEsol against r²SCAN+rVV10": {"on_each_member's_sign": {"agree": 4, "disagree": 0}, "on_each_pair's_order": {"agree": 6, "disagree": 0}, "mean_difference": -0.806, "mean_absolute_difference_as_percent_of_the_mean_size": 19.7, "mean_absolute_difference_in_changes_between_members_as_percent_of_their_mean_size": 16.1}, "RPBE against r²SCAN+rVV10": {"on_each_member's_sign": {"agree": 4, "disagree": 0}, "on_each_pair's_order": {"agree": 6, "disagree": 0}, "mean_difference": 0.412, "mean_absolute_difference_as_percent_of_the_mean_size": 10.1, "mean_absolute_difference_in_changes_between_members_as_percent_of_their_mean_size": 16.8}}}]}